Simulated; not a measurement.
{"film": "amorphous Ga–Zn oxide (Ga:Zn = 1:1)", "defect": "an oxygen vacancy", "method": "Plane-wave PAW DFT in VASP 6.6.1, with the potentials In_d, Ga_d_GW, Zn, O and H, at 450 eV, in a periodic amorphous cell of about 72 metal atoms, made self-consistent at the one k-point (¼, ¼, ¼). Each run begins with a rough one in PBEsol, which in a charged cell gives a BRMIX warning, as it starts from neutral atoms. Every run is a single point at a structure that r²SCAN relaxed in our DFT code, in a cell that a learned potential had quenched. A defect's structure is a minimum from a search about one site. It needn't be the lowest there, nor its charge the stable one. The cell has one defect for about 100 O, and a uniform background cancels any charge. Its O are matched to the perfect film's by the least movement, which also names any vacant site, and a distance from the defect is from the nearest of that site and its H. r²SCAN and LAK are meta-GGAs, and HSE06 is a screened hybrid. A quadrupole coupling, as NMR sees it, is C_Q = eQV_zz/h, where V_zz is the largest principal value in size of the electric field gradient at the nucleus, with the atoms at rest and no spin. η is that tensor's asymmetry, from 0 to 1, and near 1 the sign of C_Q means little. Q is 2.85783 for ²H, −25.58 for ¹⁷O, 772 for ¹¹⁵In, 107 for ⁷¹Ga and 122 for ⁶⁷Zn, in mb (Pyykkö, Mol. Phys. 116, 1328, 2018), the last good to 8%. The cores are frozen, so their polarisation is left out. The atoms described are any H, any hydroxyl's O, the nearest metal to any H on metal and, where electrons are trapped, the nearby metal or pair of metals whose spheres gain most s electrons in r²SCAN. Beside an H, those must also match the metals that hold the electrons in our DFT code. If that leaves no O or no metal, the most changed one is added, which is that within 4 Å whose 1s level the defect moves most, up or down. In, Ga and Zn count as bonded to O within 2.65, 2.35 and 2.5 Å, and to H within 2.45, 2.2 and 2.25, and H to O within 1.3.", "film's_making": "The film is modelled by 8 cubic, periodic and stoichiometric cells of 162 atoms, with no surface and no hydrogen of their own. A learned potential cooled each from a melt, at 10 K/ps from 1,900 to 700 K, at no pressure. r²SCAN relaxed the cells to zero pressure, though a cube keeps a shear stress of about 1 GPa, and aged them: it put a vacancy (neutral, and +2) or a proton at each O, or a hydride beside each metal atom, relaxed, undid that and relaxed again, and kept any form that was over 0.04 eV lower with no O–O or metal–metal bond. A wider search can still find lower ones. A sputtered or ALD film isn't made so, and its structure may differ.", "known_errors": "Against PySCF's r²SCAN with all electrons in 11 small molecules, the gradients at In, Ga and Zn were on average 10 to 12% too small with the usual potentials, and 2 to 4% with semicore ones, which free the next s and p shells. With either they were about 4% too small at O, and 3% too large at H. In four cells of amorphous InGaZnO₄, semicore potentials raised In's by 10%, Ga's by 9% and Zn's by 4%. No value here is corrected for that. In five defects' cells with the usual potentials, a cutoff of 600 eV or four k-points moved an element's in r²SCAN by under 1% on average. No larger cell was tried, and no second code has repeated a film.", "lab_check": "Against seven measured couplings of Zn, Ga and O in crystalline oxides and hydroxides, r²SCAN's median miss was 20%, which misses our bar of 15%, LAK's 20% and HSE06's 18%. r²SCAN's were 20 to 26% too small at three Ga, 43% at the one Zn, and up to 17% too large at three O. With semicore potentials, which we tried afterwards, its median miss was 18%. We found none at In or H, or in a film.", "series": "Quadrupole couplings: oxygen vacancies in amorphous Ga–Zn oxide (Ga:Zn = 1:1)", "cell": {"name": "cell 3, site 78", "atoms_with_no_defect": "Ga36 Zn36 O90", "side_Å": 12.71, "film's_density_g/cm³": 5.17}, "charge": "+2", "metals_about_the_vacant_site_in_the_perfect_film": "Ga2Zn", "atoms_within_4_Å_of_the_defect_or_described_below,_by_their_numbers_in_this_cell,_xyz_in_Å": "the vacant site: 0.00 0.00 0.00; O 96: 1.85 0.42 -0.15; Ga 27: 0.63 1.75 -0.58; Zn 41: 1.48 -1.37 0.29; O 126: -0.07 0.93 -2.15; O 111: -0.81 2.56 0.14; Ga 31: -1.64 -0.02 -2.16; O 125: -2.86 0.09 -0.73; O 137: 0.60 -3.03 -0.20; O 158: -1.99 -2.35 0.72; O 72: -1.30 -1.81 -2.25; Ga 5: -1.20 -2.97 -0.80; O 92: 1.46 -2.04 2.15; Zn 57: 2.84 -0.02 -1.86; Zn 52: -0.56 2.89 2.12; Ga 23: -3.40 -1.21 0.56; O 85: 1.81 2.85 -1.47; O 116: 2.82 -1.98 -1.35; O 93: 1.33 2.63 2.34; Zn 38: 0.35 -1.39 3.72", "nuclei": [{"nucleus": "¹⁷O of atom 93", "is": "the most changed O within 4 Å", "neighbours_(and_how_many_O_each_metal_has)": "Ga at 1.84 Å (4 O), Ga at 1.85 Å (4 O), Zn at 1.93 Å (4 O)", "from_the_defect_Å": 3.76, "in_the_perfect_film": "Ga at 1.92 Å (4 O), Ga at 1.93 Å (4 O), Zn at 2.08 Å (4 O), Ga at 2.18 Å (5 O)", "moved_from_there_Å": 0.33, "in_the_perfect_film_in_r²SCAN": {"C_Q_MHz": 2.67, "η": 0.54}, "C_Q_MHz": {"r²SCAN": 4.14, "LAK": 3.79, "HSE06": 4.34}, "η": {"r²SCAN": 0.09, "LAK": 0.08, "HSE06": 0.12}}, {"nucleus": "⁷¹Ga of atom 31", "is": "the most changed metal within 4 Å", "neighbours": "O at 1.83, 1.84, 1.88 and 1.95 Å; nearest metal Zn at 3.08 Å", "from_the_defect_Å": 2.71, "in_the_perfect_film": "O at 1.81, 1.82, 1.85 and 1.90 Å; nearest metal Ga at 3.02 Å", "moved_from_there_Å": 0.9, "in_the_perfect_film_in_r²SCAN": {"C_Q_MHz": 15.2, "η": 0.41}, "C_Q_MHz": {"r²SCAN": 20.1, "LAK": 20.0, "HSE06": 20.7}, "η": {"r²SCAN": 0.64, "LAK": 0.64, "HSE06": 0.64}}], "other_atoms_within_4_Å": {"columns": "the atom (and its neighbours), its distance from the defect in Å, C_Q in MHz in the perfect film in r²SCAN, the same here in r²SCAN, LAK and HSE06, and η here in r²SCAN", "rows": ["O 96 (GaZn2, was Ga2Zn2) 1.90 2.08 2.74 2.63 2.82 0.86", "Ga 27 (4 O, was 5 O) 1.95 31.0 -21.9 -21.9 -23.0 0.70", "Zn 41 (4 O, was 5 O) 2.04 -14.6 39.4 40.1 39.9 0.67", "O 126 (Ga2Zn, was GaZn2) 2.34 4.45 4.84 4.52 5.03 0.87", "O 111 (Ga2Zn) 2.69 -4.92 -5.35 -5.14 -5.52 0.78", "O 125 (Ga3) 2.95 6.30 5.95 5.50 6.20 0.49", "O 137 (Ga2Zn2) 3.09 -2.37 -2.21 -2.13 -2.30 0.26", "O 158 (Ga2Zn) 3.17 5.53 5.27 4.84 5.49 0.13", "O 72 (Ga2Zn) 3.17 5.03 5.38 4.98 5.58 0.86", "Ga 5 (4 O) 3.30 13.7 13.6 13.8 14.1 0.72", "O 92 (GaZn3) 3.30 -1.88 1.51 -1.34 1.61 0.88", "Zn 57 (4 O) 3.40 -25.8 -22.5 -22.7 -23.7 0.40", "Zn 52 (4 O) 3.63 -22.5 -21.3 -21.4 -22.3 0.82", "Ga 23 (4 O) 3.65 -12.2 -15.0 -15.0 -15.7 0.69", "O 85 (Ga2Zn) 3.68 5.49 4.82 4.49 5.02 0.96", "O 116 (GaZn3) 3.71 3.54 3.19 3.04 3.27 0.76", "Zn 38 (4 O) 3.99 -25.1 -26.3 -26.4 -27.5 0.49"]}, "run_times": ["r²SCAN ground state, with core levels and field gradients, in VASP, 2 runs (161 to 162 atoms): 382 to 385 s each on 16 vCPUs (Intel Xeon).", "LAK ground state, with core levels and field gradients, in VASP (161 atoms): 519 s on 16 vCPUs (Intel Xeon).", "HSE06 ground state, with core levels and field gradients, in VASP (161 atoms): 3,450 s on 16 vCPUs (AMD EPYC)."]}